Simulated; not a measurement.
{"formula": "BaCaVF7", "space_group": "P2_1/c", "property": "band gap", "method": {"name": "HSE06, without phonons or spin–orbit coupling", "program": "dft", "known_error": "In our tests on 44 magnetic insulators of 3d metals, HSE06 missed the measured gap, mostly an edge of absorption, by 0.7 eV on average, and was usually too wide."}, "notes": ["Excitations within a partly filled d shell can absorb light far below this gap.", "The remaining notes are on the crystal's structure and ground state.", "r²SCAN+U can choose the wrong magnetic order, or give one to a crystal that really has none."], "caution": "The crystal's structure or ground state is in some doubt; see the notes after the results.", "values": {"band_gap_eV": 3.7, "gap_type": "direct", "valence_top_at": "Γ", "conduction_bottom_at": "Γ", "least_direct_gap_eV": 3.7, "sizes_of_the_largest_moments_within_atomic_spheres_μB": {"V": 1.51}}, "structure": {"cell": {"a": 5.57, "b": 10.869, "c": 9.44, "beta": 92.04}, "sites": [["Ba", "4e", 0.2295, 0.1549, 0.476], ["Ca", "4e", 0.2174, 0.5731, 0.3642], ["V", "4e", 0.3036, 0.6532, 0.7051], ["F", "4e", 0.0246, 0.7371, 0.7726], ["F", "4e", 0.1047, 0.5206, 0.1458], ["F", "4e", 0.151, 0.5102, 0.6086], ["F", "4e", 0.2218, 0.7356, 0.5278], ["F", "4e", 0.4031, 0.5568, 0.8632], ["F", "4e", 0.4118, 0.1084, 0.8971], ["F", "4e", 0.4985, 0.7047, 0.2787]], "relaxed_in": "r²SCAN+U (U = 1 eV on V)", "starting_structure": "a calculated one from the Alexandria database"}, "ground_state": {"method": "r²SCAN+U", "program": "dft", "energy_above_hull_meV_per_atom": 30, "band_gap_eV": 1.88, "magnetic_order": "ferromagnetic", "kind_of_order_is_decided_in_this_method": false}, "notes_on_the_results": {"notes": ["Both edges belong to the majority spin.", "The remaining notes are on the crystal's structure and ground state.", "The magnetic order is undecided, since the lowest states are too close to rank with confidence."]}, "run_times": {"this_property": ["HSE06 single point with band energies (40 atoms, 16 k-points, bands at 4 k-points, spin-polarised): 2.2 min on 32 vCPUs (Intel Xeon)."]}}